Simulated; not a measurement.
{"formula": "GeAsP", "space_group": "P1", "property": "refractive index and optical absorption", "method": {"name": "r²SCAN+rVV10 by independent particles, moved to HSE06's gap, without excitons, local fields, phonons or spin–orbit coupling", "program": "dft", "known_error": "In our tests on 54 crystals with direct gaps over 1.2 eV, it missed the refractive index measured below the gap by 3% on average, while Abbe numbers were about a quarter too high, and absorption near the edge was often only half the measured."}, "notes": ["Local fields would lower the index and the absorption most for light polarised perpendicular to its layers. In our tests on four layered semiconductors, that index less the one within the layers was 0.2 to 0.6 too high, so a large birefringence may be half the real one, and a small one many times too small or of the wrong sign.", "Coordinates of k are in the reciprocal axes of the conventional cell."], "caution": "Some of these results are doubtful; see the notes after them.", "structure": {"cell": {"a": 5.039, "b": 5.047, "c": 5.264, "alpha": 89.6, "beta": 89.55, "gamma": 89.56}, "sites": [["Ge", "1a", 0, 0, 0], ["Ge", "1a", 0.1614, 0.3398, 0.3006], ["As", "1a", 0.3354, 0.8219, 0.7036], ["As", "1a", 0.6682, 0.1746, 0.7043], ["P", "1a", 0.4981, 0.4974, 0.9907], ["P", "1a", 0.8096, 0.6591, 0.2355]], "relaxed_in": "r²SCAN+rVV10", "starting_structure": "a calculated one from the Alexandria database"}, "values": {"refractive_index_at_long_wavelengths": 3.9, "electronic_permittivity": 15.2, "refractive_index_at_589_nm": 4.62, "refractive_index_at_589_nm_by_polarisation": {"at 23° from c": 4.25, "at 34° from b": 4.7, "at 36° from a": 4.89}, "birefringence_at_long_wavelengths": 0.249, "birefringence_at_589_nm": 0.637, "abbe_number": null, "onset_of_direct_absorption_at_1_per_μm_eV": 1.14, "onset_above_band_gap_eV": 0.47, "onset_of_direct_absorption_at_10_per_μm_eV": 1.62, "direct_absorption_at_589_nm_per_μm": 20, "efficiency_of_an_ideal_solar_cell_0.5_μm_thick_by_direct_absorption_percent": 15.3}, "ground_state": {"method": "r²SCAN+rVV10", "program": "dft", "energy_above_hull_meV_per_atom": 97, "magnetic_order": "none"}, "notes_on_the_results": {"notes": ["Every transition is moved up by 0.30 eV, which makes the least direct gap 1.12 eV, as in HSE06. The band gap in HSE06 is 0.67 eV, and without phonons nothing is absorbed between the two.", "The transition across r²SCAN+rVV10's least direct gap, at a point near k = (0.02, 0.22, −0.03), is weak: its Kane energy 2|p|²/m is 0.80 eV, as a mean over polarisations. The first transition at that point whose mean Kane energy is 1 eV or more lies 0.92 eV higher.", "Some polarisation reaches 1 per μm at 1.12 eV, and at 1.32 eV all of them do, a spread of 0.20 eV. The first polarisation lies at 13° from c and the last at 20° from b, 82° apart.", "Up to 8 eV, the mean ε₂, smoothed by 0.1 eV, has a peak of 18 at 4.3 eV.", "Light of 589 nm lies above the direct gap, so the index there is the real part of a complex one, which we haven't tested and which can change fast with the wavelength. The mean index rises by 0.0592 from 656 to 486 nm, for an Abbe number of 61.3, which doesn't count, since the crystal absorbs at or near those wavelengths.", "Sunlight (AM1.5G) offers 61.1 mA/cm² above the band gap of 0.67 eV, of which a film 500 nm thick on a mirror, with no reflection at its front, absorbs 42.4 by direct transitions. With only the radiative loss of a perfect absorber with that gap, a film's efficiency would be 15.3%. With so indirect a gap a real film also absorbs with a phonon's help, as silicon does, and could be far more efficient.", "The onsets share the error of HSE06's gap. In our tests on 27 semiconductors to which it gave under 1 eV, HSE06 missed the measured gap by 0.2 eV on average.", "The remaining notes are on the crystal's structure and ground state.", "In r²SCAN+rVV10, a gap as narrow as this crystal's is often half the real one, or less."]}, "run_times": {"this_property": ["HSE06 single point with band energies (6 atoms, 108 k-points, bands at 11 k-points): 32 s on 16 vCPUs (AMD EPYC).", "r²SCAN+rVV10 single point with independent-particle optics (6 atoms, 250 k-points, 60 bands, k·p interpolation between the k-points): 32 s on 4 vCPUs (AMD EPYC).", "r²SCAN+rVV10 single point with independent-particle optics (6 atoms, 250 k-points, 1 k-point for the optics, 10 empty bands): 30 s on 4 vCPUs (AMD EPYC).", "Together these used 13 vCPU-minutes."]}}